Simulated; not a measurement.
{"formula": "Sc2CrF8", "space_group": "C2/m", "property": "band gap and magnetic moments under pressure", "method": {"name": "r²SCAN+U (U = 1 eV on Cr), from cells of slightly less and more volume with the shape and atoms relaxed, at 0 K", "program": "dft", "known_error": "In our tests of r²SCAN on nine mostly stiff crystals without moments, the gap's dE/d ln V was on average 1.0 eV from the measured one and its dE/dP 7 meV per GPa, though a soft crystal's error per GPa can be many times that, and those tests say nothing of a magnet's slopes."}, "notes": ["The remaining notes are on the crystal's structure and ground state.", "In our tests on five chlorides and bromides, the gap in r²SCAN with a U was up to 1.5 eV too narrow. We have tested no fluoride, whose gap may be several eV too narrow.", "r²SCAN+U can choose the wrong magnetic order, or give one to a crystal that really has none."], "caution": "Some of these results are doubtful; see the notes after them.", "values": {"gap_slope_with_pressure_meV_per_GPa": -24.3, "gap_slope_with_log_volume_eV": 1.95, "least_direct_gap_slope_with_log_volume_eV": 1.6, "log_moment_slope_with_log_volume": 0.01, "hydrostatic_bulk_modulus_GPa": 80.3}, "structure": {"cell": {"a": 8.572, "b": 6.481, "c": 5.165, "beta": 102.71}, "sites": [["Sc", "4i", 0.3191, 0, 0.5637], ["Cr", "2a", 0, 0, 0], ["F", "4i", 0.1684, 0, 0.8057], ["F", "4i", 0.4399, 0, 0.2612], ["F", "8j", 0.1478, 0.1926, 0.3108]], "relaxed_in": "r²SCAN+U (U = 1 eV on Cr)", "starting_structure": "a calculated one from the Alexandria database"}, "ground_state": {"method": "r²SCAN+U", "program": "dft", "energy_above_hull_meV_per_atom": 37, "band_gap_eV": 1.9, "magnetic_order": "ferromagnetic", "kind_of_order_is_decided_in_this_method": false}, "notes_on_the_results": {"notes": ["With 2% less and more volume (steps of 0.02 in ln V), and the shape and atoms relaxed, in the same magnetic order, the pressure changes by +1.68 and −1.53 GPa, which is a bulk modulus of 80.3 GPa. Each 1% of volume changes a by 0.03%, b by 0.28% and c by 0.66%, and the angles too.", "The r²SCAN+U gap changes by −40 meV when squeezed and by +38 meV when stretched, so dE/d ln V is 1.95 eV and dE/dP is −24.3 meV per GPa.", "The least direct gap changes by −33 meV when squeezed and by +31 meV when stretched, so its dE/d ln V is 1.60 eV and its dE/dP is −19.9 meV per GPa.", "The integral of the spin density's size, which is 0.37 μB per atom, changes by −0.02% when squeezed and by +0.03% when stretched, so d ln m/d ln V is 0.01. The net moment doesn't change.", "In this method a strain lowers the structure's energy, so it is mechanically unstable, and these results are for it with its symmetry kept.", "The remaining notes are on the crystal's structure and ground state.", "The lowest calculated mixture of competing phases rests on the fitted energy of Cr, with which that metal's compounds are usually off by 0.1 eV for each of its atoms, and seldom by over 0.3. Alloys and other metal-rich compounds of Cr are left out in r²SCAN+U, and one of them might lower the mixture.", "The magnetic order is undecided, since the lowest states are too close to rank with confidence.", "The gap depends on the order: in r²SCAN+U and on the same k-points, another state, with opposed spins and no net moment, has a gap that is 0.26 eV wider."]}, "run_times": {"this_property": ["r²SCAN+U relaxation in a fixed cell, 7 runs (11 atoms, 288 k-points, spin-polarised): from 17 s (4 steps) to 32 s (5 steps) on 16 vCPUs, summing to 2.7 min.", "r²SCAN+U single point with band energies, 3 runs (11 atoms, 288 k-points, bands at 61 k-points, spin-polarised): 10 to 24 s each on 16 vCPUs, summing to 49 s.", "Together these used 56 vCPU-minutes."]}}